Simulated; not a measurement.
{"subject": "Diffusion of one Au adatom on fcc Co(100)", "series": ["Adatoms on fcc Co(100), in which the adatom changes", "Au adatoms on metals' fcc (100) faces, in which the substrate's metal changes"], "substrate": "The cell has Co₈₀ and one adatom, in 10.06 × 10.06 Å at 90°, and is 22.8 Å high. It was cut from the fcc crystal (a = 3.557 Å in RPBE), with close-packed rows along x, and its lowest 32 atoms are held. In RPBE the slab's moments of over 0.3 μB are all parallel. The clean slab was relaxed in each semilocal method, also from one random shake, which found nothing lower by over 0.02 eV. No other reconstruction was tried, whatever the real face does.", "method": {"RPBE": "Plane-wave PAW in the DFT code, with a cutoff of 420 eV (the middle of a smooth one), 3 × 3 k-points centred on Γ, Gaussian smearing of 0.15 eV extrapolated to zero, and a dipole correction. Spin is collinear, with a free moment. Each site and saddle is converged to 0.03 eV/Å on DFT's own forces, and each saddle's DFT curvature along its path is negative or nearly zero, unless a doubt says otherwise. Forces had an SCF tolerance of 1e-6 eV an atom, which is looser than the default. Each energy had the default, and the program's search for lower electronic states. In a magnetic slab that search keeps the order of the slab's moments.", "r²SCAN+rVV10": "Converged in the same way at its own lattice constant (-1.5%), with a cutoff of 510 eV. Its points began at RPBE's, and it had no search of its own for other sites or paths.", "search": "The learned potential PET-OMat-S v1.0.0, corrected to this case's 12 RPBE points, proposed the structures. From 5 unlike places it found 1 site and traced 1 path between sites, and 2 exchanges with one surface atom, of which DFT followed the lowest if it came within about 0.6 eV of the hops. Every energy here is DFT's, but which sites a saddle joins, and the stability of each point in other directions, rest on that corrected potential. An exchange that DFT didn't follow can still end far below the adatom's lowest site.", "left_out": "The energies have no zero-point or thermal part, and no spin–orbit coupling. The cell is neutral, and the surface has no defects but those named."}, "known_errors": ["Against 87 measured barriers on flat faces, mostly of metals, r²SCAN+rVV10's median error is 26% (0.08 eV), more often too high than too low, which misses our mark of 20%. Between cases that share an adatom or a substrate and differ by over 0.1 eV, it has the right order in 169 of 186 pairs, with a mean error of 47% of the mean difference. The measurements have errors too, and those of different laboratories sometimes differ severalfold. On the 67 that all three have, the median errors are 25% in r²SCAN+rVV10, 26% in PBEsol and 19% in RPBE.", "Against 26 measured adsorption energies of metal atoms, nearly all on metals, r²SCAN+rVV10's median error is 26% (0.53 eV; always guessing the measured median gives 15%), and it binds too strongly in 21. That misses our mark of 10%.", "A harder search from other starts, begun on another potential, was made for 24 random cases of this sort. It changed none of 31 barriers by over 0.03 eV, and 2 more had a value in only one of the searches. Rearranged structures are only met by chance, and it met one over 0.1 eV below the usual search's lowest in 1 of those cases. In one its lowest site was 1.6 eV (20%) higher.", "In 15 random cases on flat metals, two more layers with a finer k-mesh and more vacuum changed barriers by a mean of 0.01 eV (2% of their mean size) and at most 0.03 eV, and adsorption energies by a mean of 0.04 eV (1% or less of their mean size) and at most 0.14 eV. In 1 case the larger cell gave no barrier. In one more the two cells' lowest sites were unlike structures, 2.8 eV apart.", "In 11 random cases on flat metals, a wider cell changed barriers by a mean of 0.01 eV (3% of their mean size) and at most 0.07 eV, and adsorption energies by a mean of 0.04 eV (1% of their mean size) and at most 0.11 eV. In one more the two cells' lowest sites were unlike structures, 1.1 eV apart."], "meanings": "An adsorption energy is from the clean slab and the free atom, and is negative where the atom binds. A barrier for hopping is the highest saddle on the lowest route that was found from the adatom's lowest site to a copy of it, less that site's energy. A structure counts as rearranged, and not as a site, if an atom of the slab has left its place, or if the adatom lies over 2 Å below where it would touch the slab from above (by covalent radii).", "energies_eV": {"barrier for hopping, in the easiest direction": {"RPBE": 0.355, "r²SCAN+rVV10": 0.405}, "adsorption energy": {"RPBE": -2.819, "r²SCAN+rVV10": -3.727}}, "rates_per_second": {"about": "At 25, 100, 250 and 400 °C, for crossing one copy of that saddle from the site that its barrier counts from, by transition-state theory with no tunnelling or recrossing. Every method takes RPBE's prefactors, which treat the adatom alone, on a held slab, as a quantum harmonic oscillator. The prefactors haven't been checked against measurements, and an error of 0.1 eV in a barrier changes a rate 49-fold at 25 °C and 5.6-fold at 400 °C.", "hopping, in the easiest direction": {"prefactor": "1.4e12, 1.4e12, 1.4e12, 1.4e12 (from vibrations of 1.5, 1.5 and 2.9 THz at the site, and 1.6 and 3.1 THz across the saddle)", "RPBE": "1.4e6, 2.3e7, 5.3e8, 3.1e9", "r²SCAN+rVV10": "2.0e5, 4.8e6, 1.8e8, 1.3e9"}}, "routes_in_RPBE": {"barrier for hopping, in the easiest direction": "Routes of this height span the whole plane. On the corrected potential one of them has 1 move, of 2.5 Å, and advances by (0.0, 2.5) Å."}, "sites_and_saddles_in_RPBE": {"lowest site": {"place": "a fourfold hollow", "nearest_neighbours_A": "2 Co at 2.65, 2 Co at 2.66", "height_over_the_clean_slab's_outermost_atom_A": 1.98, "most_displaced_atom_of_the_slab": "Co, by 0.03 Å", "adatom's_Bader_charge_e": -0.42, "adatom's_Hirshfeld_moment_muB_along_the_top_layer's": 0.11, "change_in_the_work_function_eV": -0.01, "atoms_around_the_adatom_A": "Au 0.00 0.00 0.00; Co 1.26 1.27 -1.96; Co 1.26 -1.27 -1.96; Co -1.27 1.27 -1.96; Co -1.27 -1.27 -1.96; Co 0.00 0.00 -3.70"}, "saddle of the hop": {"energy_over_the_lowest_site_eV": 0.355, "place": "a bridge", "nearest_neighbours_A": "2 Co at 2.53", "height_over_the_clean_slab's_outermost_atom_A": 2.17, "most_displaced_atom_of_the_slab": "Co, by 0.02 Å", "adatom's_Bader_charge_e": -0.39, "adatom's_Hirshfeld_moment_muB_along_the_top_layer's": 0.1, "change_in_the_work_function_eV": 0.02, "adatom's_rough_share_of_the_motion_along_the_path": 0.97, "atoms_around_the_adatom_A": "Au 0.00 0.00 0.00; Co -1.28 0.00 -2.18; Co 1.28 0.00 -2.18; Co -1.25 2.51 -2.15; Co -1.25 -2.51 -2.15; Co 1.26 2.51 -2.15; Co 1.26 -2.51 -2.15; Co 0.00 1.26 -3.89; Co 0.00 -1.26 -3.89"}}, "clean_surface": {"work_function_eV": {"RPBE": 4.36, "r²SCAN+rVV10": 4.43}, "top_layer's_d_band_centre_from_the_Fermi_level_eV": {"RPBE": {"Co": -1.45}}, "largest_Hirshfeld_moment_of_an_atom_muB": {"RPBE": 1.9, "r²SCAN+rVV10": 1.97}}, "free_atom": {"moment_muB": {"RPBE": 1.0, "r²SCAN+rVV10": 1.0}}, "run_times": ["r²SCAN+rVV10 relaxation of a bulk metal in the DFT code (1 atoms): 13 s on 8 vCPUs (AMD EPYC).", "r²SCAN+rVV10 relaxation of a clean slab (80 atoms): 447 s on 16 vCPUs (AMD EPYC).", "RPBE relaxation of a bulk metal in the DFT code (1 atoms): 6 s on 8 vCPUs (AMD EPYC).", "RPBE relaxation of a clean slab, 2 runs (80 atoms): 51 to 376 s each on 16 vCPUs (AMD EPYC, Intel Xeon).", "search for sites and paths on the learned potential PET-OMat-S v1.0.0 (81 atoms): 96 s on 8 vCPUs (Intel Xeon).", "RPBE single points that steer the search in the DFT code, 4 runs (81 atoms): 11 to 17 s each on one H100.", "search for sites and paths on the learned potential PET-OMat-S v1.0.0, corrected to the DFT points so far, 2 runs (81 atoms): 107 to 200 s each on 8 vCPUs (AMD EPYC).", "RPBE points that settle a minimum, and its search for lower states, in the DFT code (81 atoms): 30 s on one H100.", "RPBE points that settle a saddle, and its search for lower states, in the DFT code (81 atoms): 36 s on one H100.", "RPBE single point of a clean slab, with the search for lower states, in the DFT code (80 atoms): 361 s on 16 vCPUs (AMD EPYC).", "RPBE states of a free atom in the DFT code (1 atoms): 9 s on 8 vCPUs (AMD EPYC).", "RPBE single points for the adatom's vibrations in the DFT code, 2 runs (81 atoms): 27 to 29 s each on one H100.", "r²SCAN+rVV10 single point of a clean slab, with the search for lower states, in the DFT code (80 atoms): 563 s on 16 vCPUs (Intel Xeon).", "r²SCAN+rVV10 states of a free atom in the DFT code (1 atoms): 33 s on 8 vCPUs (AMD EPYC).", "r²SCAN+rVV10 points that settle a minimum, and its search for lower states, in the DFT code (81 atoms): 50 s on one H100.", "r²SCAN+rVV10 points that settle a saddle, and its search for lower states, in the DFT code (81 atoms): 47 s on one H100."]}